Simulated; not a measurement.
{"material": "amorphous SiO₂/largely crystalline HfO₂ with an oxide layer of Hg, at 10.9×10¹⁴ cations/cm²", "family": "thinner and thicker dipole layers between amorphous silica and largely crystalline hafnia", "design": {"dopant": "Hg", "codopant": null, "share": 50, "cations": 12}, "added_cations_1e14_per_cm2": {"Hg": 10.88}, "method": "Learned potentials made this structure. NEP89 quenched the two films, and PET-MAD relaxed them, and then, with every mass set to 25 u, melted the middle of the stack at 5000 K, held it at 3200 K for 4.5 ps, cooled it to 1400 K in 9 ps and then to 100 K, and relaxed it. r²SCAN at 500 eV (PAW, Γ point, dipole correction) then relaxed it for up to 12 steps, towards 0.12 eV/Å. Atoms tagged 0 stayed where the potentials put them, and those tagged 2 moved as one body. The undoped stacks' and crystalline oxides' values were calculated beforehand in the DFT code, with the same PAW files. A threshold shift is the vacuum step of a blank, which is the same stack with a layer of HfO₂, less this stack's. The blank's layer has as many cations as this one. What HSE06 adds to the blank is taken from a blank with eight. No cell was tested for whether bonds still join the silica to the hafnia.", "check_against_measurements": "At this dose the method failed its check. With La, Al and Y, mean shifts from the blank were 0.37 V off, where predicting no shift gives 0.29, though the three came out in the measured order. From the stack with no layer, which wasn't the check's zero, they were 0.20 V off. The measured values were interpolated or scaled from other doses, and the other elements and quantities are unchecked at this one. No measured shift was compared for Hg.", "limits": "There is no silicon channel, gate metal or fixed charge, and the layer was put at the interface by hand. The potentials have no explicit long-range electrostatics. PET-MAD's energies favour large dipoles more than r²SCAN's do, so it probably exaggerates differences between layers. The slab's free faces can set its gap. The melt's height is fixed by an assumed volume for each oxide, which the added thickness mostly repeats.", "note": "This is one small glass. Its step scatters from glass to glass by 0.6 to 1.2 V, depending on the layer, so only the mean of many is a prediction. A state's shares are as the DFT code divides it among the atoms, and another division would give other shares.", "zero_of_the_shifts": "The blank only adds HfO₂ to HfO₂, which should shift nothing, yet its vacuum step lies 0.41 ± 0.05 V from that of the stack with no layer, for an unknown cause. So the zero of these shifts is unsure by about that much, and those from the blank were mostly more negative than the measured ones.", "r2SCAN": {"vacuum_step_hafnia_less_silica_eV": 0.602, "slab_gap_eV": 1.709, "highest_filled_state_shares": {"O": 0.96, "Si": 0.0, "Hf": 0.04, "Hg": 0.0}, "lowest_empty_state_shares": {"O": 0.49, "Si": 0.05, "Hf": 0.01, "Hg": 0.44}, "threshold_shift_V": -2.546, "largest_force_left_eV_per_angstrom": 1.82, "dopants": {"Hg": {"effective_coordination_number": 2.24, "oxygen_bond_angstrom": 2.1, "share_of_its_oxygens_on_Si": 0.3, "share_of_its_oxygens_on_Hf": 0.74}}, "Si_O_Si_bridges": 44, "oxygens_on_one_Si": 8, "O_O_bonds": 1}, "structure_from_the_learned_potentials": {"cell_angstrom": [10.5, 10.5, 30.0], "elements": "O O O O O Si Si O O O O O O O Si O O Si O O O Si Si Si Si O O Si O O O Si O Si O O O O O O O Si O O O Si O Si O O Si Si O O Si O Si O O Si Si O O O Si O Si O O Si O Si Hf Hf Hf Hf Hf O O O O Hf O O Hf O Hf Hf Hf O O O O Hf O Hf O O O O O O O O O O O O O O O Hf Hf O Hf O Hf O O O Hf O Hf O O O O Hf O Hf O Hf Hf Hf O O O O O O O O O Hf Hg O Hg Hg O O O Hg O O Hg O O Hg O Hg Hg O Hg O Hg Hg O Hg", "tags": "111011110011111000011110100010110000011011011000010000010010110001100001212121212122212122111222111222212211211212212212111122111111212212212211111111111111111111111111", "positions_angstrom": [[4.27, 0.833, 11.949], [2.342, 7.566, 10.35], [2.548, 4.693, 9.712], [6.349, 4.383, 5.621], [6.975, 8.931, 9.186], [3.279, 7.316, 11.682], [2.477, 4.452, 11.295], [2.8, 5.815, 12.132], [3.03, 7.819, 5.973], [0.044, 4.913, 8.351], [10.448, 0.26, 9.858], [9.1, 4.497, 12.257], [0.23, 10.11, 12.562], [7.467, 7.325, 11.233], [3.148, 0.94, 10.791], [4.617, 9.996, 6.142], [5.6, 1.878, 5.627], [1.66, 4.864, 8.408], [2.139, 3.711, 7.375], [3.042, 8.288, 12.938], [0.174, 3.945, 14.352], [9.657, 5.036, 13.725], [2.468, 8.789, 9.281], [7.954, 4.515, 5.885], [6.134, 6.517, 10.73], [3.749, 8.804, 8.322], [10.024, 2.492, 7.307], [2.183, 3.877, 5.754], [5.839, 2.76, 10.163], [4.959, 3.397, 7.7], [1.747, 1.456, 11.392], [9.913, 3.452, 11.339], [3.728, 3.622, 5.325], [8.817, 10.15, 6.021], [9.662, 0.844, 5.29], [1.021, 2.878, 5.159], [1.15, 9.013, 8.32], [5.945, 5.071, 11.37], [6.297, 6.439, 9.112], [2.187, 6.271, 7.812], [0.96, 3.971, 11.481], [5.405, 3.547, 11.55], [5.723, 0.973, 8.1], [9.438, 8.446, 9.778], [2.749, 9.975, 10.291], [6.803, 7.678, 8.172], [1.872, 5.429, 5.346], [10.202, 9.527, 8.804], [5.679, 7.827, 7.003], [1.042, 8.721, 20.489], [5.149, 3.364, 6.073], [10.038, 2.383, 5.679], [9.385, 9.998, 7.522], [8.171, 4.303, 7.501], [5.798, 0.552, 6.518], [3.592, 1.765, 9.443], [9.48, 3.697, 8.249], [8.848, 3.365, 5.139], [9.805, 1.929, 11.86], [4.233, 8.568, 6.808], [7.981, 8.684, 10.476], [9.29, 3.352, 9.817], [7.244, 10.468, 6.138], [8.555, 5.945, 5.369], [9.135, 7.288, 6.088], [3.756, 3.53, 11.677], [5.019, 2.247, 8.851], [8.223, 7.359, 7.447], [0.26, 7.228, 6.266], [1.817, 6.752, 6.301], [8.934, 8.699, 5.286], [0.282, 0.711, 11.4], [0.959, 1.301, 24.425], [8.255, 4.736, 20.105], [3.554, 3.052, 23.34], [10.199, 7.176, 19.658], [8.802, 6.551, 23.317], [3.49, 3.192, 21.177], [2.437, 4.8, 23.044], [9.495, 8.829, 18.943], [7.682, 4.802, 23.032], [4.679, 6.265, 17.109], [4.925, 3.056, 24.813], [7.367, 10.046, 24.85], [6.219, 1.3, 24.436], [8.894, 10.396, 21.073], [3.555, 6.553, 23.337], [8.214, 6.277, 16.557], [8.8, 10.051, 23.316], [2.111, 3.049, 24.861], [8.807, 6.681, 21.13], [8.433, 2.985, 21.141], [3.262, 7.487, 16.3], [6.219, 4.801, 24.433], [10.169, 3.051, 24.792], [0.963, 4.799, 24.427], [6.914, 0.914, 18.094], [0.975, 3.088, 17.602], [0.91, 10.36, 17.823], [4.964, 1.308, 22.855], [4.964, 8.302, 22.853], [7.368, 6.551, 24.848], [2.11, 6.552, 24.854], [3.58, 9.969, 21.215], [7.683, 8.301, 23.029], [10.211, 1.305, 22.835], [3.576, 4.946, 15.931], [3.968, 8.662, 18.851], [10.212, 8.305, 22.837], [0.282, 6.289, 13.564], [5.451, 2.682, 16.17], [6.221, 8.299, 24.432], [5.812, 2.567, 18.084], [7.367, 3.052, 24.85], [0.963, 8.302, 24.424], [3.626, 6.433, 21.127], [3.552, 10.054, 23.336], [4.923, 10.054, 24.808], [9.466, 1.434, 15.971], [2.108, 10.052, 24.857], [5.515, 9.681, 17.993], [9.186, 7.91, 16.027], [7.696, 1.246, 20.178], [4.59, 4.812, 18.609], [10.17, 6.552, 24.791], [4.923, 6.553, 24.813], [6.119, 7.809, 17.502], [2.946, 8.202, 20.435], [6.29, 5.594, 16.121], [4.718, 4.786, 20.653], [6.493, 5.524, 20.537], [0.113, 10.402, 19.685], [8.8, 3.052, 23.317], [3.886, 1.314, 20.48], [2.436, 1.304, 23.042], [10.212, 4.8, 22.839], [7.673, 3.477, 18.529], [2.438, 8.305, 23.043], [4.962, 4.806, 22.854], [5.772, 2.417, 20.232], [10.167, 10.057, 24.79], [7.683, 1.301, 23.038], [9.305, 4.624, 16.707], [9.516, 2.819, 17.426], [9.34, 9.89, 16.237], [7.947, 9.942, 11.473], [1.974, 5.441, 14.795], [2.087, 8.929, 17.098], [6.351, 9.944, 19.99], [4.294, 1.12, 18.54], [4.833, 7.38, 11.192], [6.129, 0.203, 11.724], [4.826, 10.091, 16.111], [10.33, 4.817, 19.961], [0.829, 3.092, 20.509], [6.091, 2.93, 12.858], [1.644, 6.838, 18.936], [3.573, 1.984, 15.553], [1.736, 1.249, 20.266], [4.066, 9.147, 14.5], [7.281, 8.189, 20.555], [8.667, 6.269, 18.575], [1.044, 1.896, 15.099], [9.41, 1.473, 19.047], [0.187, 8.2, 13.016], [6.275, 4.179, 14.515], [8.374, 5.592, 14.504], [1.586, 4.984, 18.018]]}, "structure_after_r2SCAN": {"cell_angstrom": [10.5, 10.5, 30.0], "elements": "O O O O O Si Si O O O O O O O Si O O Si O O O Si Si Si Si O O Si O O O Si O Si O O O O O O O Si O O O Si O Si O O Si Si O O Si O Si O O Si Si O O O Si O Si O O Si O Si Hf Hf Hf Hf Hf O O O O Hf O O Hf O Hf Hf Hf O O O O Hf O Hf O O O O O O O O O O O O O O O Hf Hf O Hf O Hf O O O Hf O Hf O O O O Hf O Hf O Hf Hf Hf O O O O O O O O O Hf Hg O Hg Hg O O O Hg O O Hg O O Hg O Hg Hg O Hg O Hg Hg O Hg", "tags": "111011110011111000011110100010110000011011011000010000010010110001100001212121212122212122111222111222212211211212212212111122111111212212212211111111111111111111111111", "positions_angstrom": [[4.227, 0.819, 11.91], [2.293, 7.478, 10.231], [2.442, 4.604, 9.755], [6.349, 4.383, 5.621], [6.968, 8.942, 9.171], [3.191, 7.274, 11.581], [2.413, 4.403, 11.34], [2.724, 5.8, 12.109], [3.03, 7.819, 5.973], [0.044, 4.913, 8.351], [10.412, 0.282, 9.834], [8.955, 4.422, 12.236], [0.186, 10.02, 12.497], [7.415, 7.342, 11.223], [3.106, 0.898, 10.76], [4.617, 9.996, 6.142], [5.6, 1.878, 5.627], [1.66, 4.864, 8.408], [2.139, 3.711, 7.375], [2.832, 8.29, 12.747], [-0.982, 3.992, 14.91], [9.102, 5.149, 13.701], [2.458, 8.762, 9.257], [7.954, 4.515, 5.885], [6.087, 6.518, 10.719], [3.749, 8.804, 8.322], [10.024, 2.492, 7.307], [2.183, 3.877, 5.754], [5.787, 2.751, 10.119], [4.959, 3.397, 7.7], [1.71, 1.43, 11.371], [9.864, 3.417, 11.367], [3.728, 3.622, 5.325], [8.817, 10.15, 6.021], [9.662, 0.844, 5.29], [1.021, 2.878, 5.159], [1.15, 9.013, 8.32], [5.885, 5.059, 11.327], [6.282, 6.443, 9.105], [2.187, 6.271, 7.812], [0.898, 3.948, 11.67], [5.364, 3.531, 11.493], [5.723, 0.973, 8.1], [9.431, 8.454, 9.794], [2.698, 9.922, 10.304], [6.803, 7.678, 8.172], [1.872, 5.429, 5.346], [10.202, 9.527, 8.804], [5.679, 7.827, 7.003], [0.794, 8.345, 19.847], [5.149, 3.364, 6.073], [10.038, 2.383, 5.679], [9.385, 9.998, 7.522], [8.171, 4.303, 7.501], [5.798, 0.552, 6.518], [3.548, 1.721, 9.408], [9.48, 3.697, 8.249], [8.848, 3.365, 5.139], [9.783, 1.891, 11.9], [4.233, 8.568, 6.808], [7.955, 8.695, 10.468], [9.325, 3.32, 9.822], [7.244, 10.468, 6.138], [8.555, 5.945, 5.369], [9.135, 7.288, 6.088], [3.717, 3.509, 11.699], [4.975, 2.225, 8.824], [8.223, 7.359, 7.447], [0.26, 7.228, 6.266], [1.817, 6.752, 6.301], [8.934, 8.699, 5.286], [0.25, 0.674, 11.382], [0.63, 0.788, 23.809], [7.91, 4.327, 19.645], [3.225, 2.538, 22.724], [10.007, 6.769, 19.248], [8.473, 6.038, 22.701], [3.062, 2.719, 20.583], [2.109, 4.287, 22.428], [9.166, 8.266, 18.45], [7.354, 4.289, 22.416], [4.287, 6.178, 16.884], [4.596, 2.542, 24.197], [7.038, 9.532, 24.234], [5.89, 0.787, 23.82], [8.623, 9.964, 20.408], [3.226, 6.04, 22.721], [7.716, 6.543, 16.205], [8.471, 9.538, 22.7], [1.782, 2.536, 24.245], [8.468, 6.192, 20.519], [8.061, 2.542, 20.539], [3.015, 7.356, 15.774], [5.89, 4.288, 23.817], [9.84, 2.538, 24.176], [0.635, 4.286, 23.811], [6.646, 0.592, 17.651], [0.636, 2.756, 17.14], [0.419, 10.052, 17.112], [4.635, 0.794, 22.238], [4.636, 7.788, 22.237], [7.039, 6.038, 24.232], [1.781, 6.038, 24.238], [3.279, 9.445, 20.551], [7.355, 7.788, 22.413], [9.882, 0.792, 22.219], [3.145, 4.799, 15.63], [3.955, 7.786, 18.25], [9.883, 7.792, 22.221], [-0.032, 6.165, 13.583], [4.945, 2.394, 15.73], [5.892, 7.786, 23.816], [5.477, 2.233, 17.603], [7.038, 2.539, 24.234], [0.634, 7.789, 23.808], [3.294, 5.887, 20.547], [3.224, 9.541, 22.72], [4.594, 9.541, 24.192], [8.937, 1.502, 15.385], [1.78, 9.539, 24.241], [5.335, 9.413, 17.621], [8.748, 8.041, 15.529], [7.441, 0.802, 19.658], [4.234, 4.421, 18.05], [9.841, 6.039, 24.175], [4.594, 6.04, 24.197], [6.163, 7.513, 17.122], [2.697, 7.664, 19.835], [5.869, 5.505, 15.844], [4.429, 4.238, 20.104], [6.144, 5.189, 19.904], [-0.214, 9.974, 19.03], [8.472, 2.539, 22.701], [3.507, 0.833, 19.962], [2.107, 0.79, 22.426], [9.883, 4.286, 22.223], [7.358, 3.249, 17.839], [2.11, 7.792, 22.427], [4.633, 4.293, 22.238], [5.364, 2.207, 19.666], [9.838, 9.544, 24.174], [7.354, 0.788, 22.422], [9.226, 4.809, 16.3], [9.193, 2.69, 16.964], [8.773, 9.99, 15.655], [7.925, 9.942, 11.478], [1.661, 5.549, 14.63], [1.776, 8.754, 16.498], [6.043, 9.599, 19.584], [4.056, 0.568, 18.046], [4.764, 7.366, 11.163], [6.125, 0.25, 11.769], [5.18, 9.777, 15.656], [9.977, 4.366, 19.322], [0.515, 2.644, 19.983], [6.092, 2.843, 12.732], [1.449, 6.446, 18.457], [3.076, 2.156, 14.939], [1.422, 0.763, 19.631], [4.11, 9.0, 14.188], [6.817, 7.688, 20.051], [8.412, 5.792, 17.955], [0.569, 1.698, 14.635], [9.096, 1.155, 18.408], [0.077, 8.118, 12.98], [5.947, 4.05, 14.381], [7.792, 5.864, 14.18], [1.489, 4.557, 17.609]]}, "run_times": ["melt and quench of 2 cells with the learned potential PET-MAD, 64 runs (168 atoms): 2,185 to 7,542 s each on 4 vCPUs (AMD EPYC, Intel Xeon).", "r²SCAN relaxation, 117 runs (168 atoms): 182 to 1,627 s each on 16 vCPUs (AMD EPYC, Intel Xeon).", "HSE06 single point, 3 runs (168 atoms): 560 to 1,955 s each on 16 vCPUs (AMD EPYC, Intel Xeon)."]}